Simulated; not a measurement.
{"formula": "Er2MgSe4", "space_group": "Fd-3m", "property": "Bader charges", "method": {"name": "r²SCAN+rVV10, with Bader's analysis of the density", "program": "our DFT code", "known_error": "In our tests on ten compounds of lanthanides with 4f in the core, our DFT code's charge on the lanthanide was 0.03 to 0.08 e higher than VASP's, and no other element's differed by more."}, "notes": ["A Bader charge is not an oxidation state: in a salt it's usually smaller, and in an alloy it also counts how the atoms share the space.", "Our own script averages the atoms' charges, and gives any maximum of the density on a bond between two like atoms of a non-metal or metalloid to those atoms.", "The remaining notes are on the crystal's structure and ground state.", "Er is calculated as trivalent, with its 4f electrons held in the core, so their moment and levels are left out. Its PAW file is pslibrary's, regenerated with an added f projector that was set by agreement with VASP.", "The gap in r²SCAN+rVV10 is typically 20 to 30% too narrow, by our tests."], "caution": "The crystal's structure or ground state is in some doubt; see the notes after the results.", "structure": {"origin_choice": 2, "cell": {"a": 11.488}, "sites": [["Er", "16c", 0, 0, 0], ["Mg", "8b", 0.375, 0.375, 0.375], ["Se", "32e", 0.2452, 0.2452, 0.2452]], "relaxed_in": "r²SCAN+rVV10", "starting_structure": "a calculated one from the Materials Project"}, "values": {"mean_charges_e": {"Er": 1.91, "Mg": 1.66, "Se": -1.37}, "mean_basin_volumes_Å3": {"Er": 15.4, "Mg": 7.1, "Se": 37.9}}, "ground_state": {"method": "r²SCAN+rVV10", "program": "our DFT code", "energy_above_hull_meV_per_atom": 4, "magnetic_order_without_4f_moments": "none"}, "notes_on_the_results": {"notes": ["The remaining notes are on the crystal's structure and ground state.", "Learned potentials relaxed some other structures of this formula and put them higher, and DFT didn't calculate them, so one may still be lower."]}, "run_times": {"this_property": ["Our DFT code, r²SCAN+rVV10 single point with Bader charges (14 atoms, 5×5×5 k-mesh): 35 s on 4 vCPUs (AMD EPYC)."]}}